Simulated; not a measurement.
{"material": "Zr₂Ag on BP(001)", "family": "metallic compounds on III–V and II–VI semiconductors", "design": {"semiconductor": "BP", "face": "(001)", "contact": "Zr2Ag"}, "name": "Zr₂Ag on BP(001)", "semiconductor": "BP", "semiconductor_face": "(001)", "contact": "Zr2Ag", "contact_structure": "relaxed from COD 1509570", "contact_space_group": "I4/mmm", "spin": "none, so any magnetic order is left out", "terminating_element": null, "segregated_element": null, "method": "Periodic cells of alternating semiconductor and contact, each with two interfaces and its own orientation of the contact, which takes the strain. The learned potential PET-MAD chose each cell's endings and arrangement. Our DFT code then relaxed all but the semiconductor's middle in r²SCAN (PAW, 480 eV). A barrier joins r²SCAN's Fermi level to the bulk's HSE06 band edges through the electrostatic potential in that middle, with spin–orbit coupling in the valence edge. It and the interface energy are means of the cell's two interfaces. The interface energy is against the bulk semiconductor and the strained contact, whose strain energy is the learned potential's, at the chemical potentials given, which are in the middle of any range that is left free, and against the pure element for any added atoms. That with no reservoir has each cell at the potentials that favour it least, of those that the two crystals allow. A relaxation has settled once its forces are under 0.12 eV/Å and the next step promises under 0.03 eV, or once they are under 0.35 eV/Å and two steps have gained under 0.03 eV.", "check_against_measurements": {"summary": "This method failed its comparison with measurements on such contacts. Against 47 published barriers of cleanly laid contacts on III–V crystals, nearly all pure metals and two on an antimony-covered face, it was 0.30 eV off (root mean square), and 0.19 eV too low on average. The difference between two contacts on one crystal was 0.22 eV off, which is worse than the 0.17 eV of predicting none, though the difference between two semiconductors under one metal did beat that. These compounds, the ordered alloys and interface energies are unchecked. So these values are this method's, and aren't known to be a real contact's.", "properties": {}}, "notes": ["every interface is clean and at 0 K; the search lets the outer 3 to 4 Å of each crystal mix, which for a reactive metal can take up most or all of the contact, as that may be only 11 Å thick", "the search is short and can miss the lowest arrangement, and the barriers have no image lowering or band bending", "the k-mesh is shifted to leave out the zone's centre, so states at a band's very edge aren't sampled; a negative barrier means that the Fermi level lies in the band, and its size is rough", "VASP supplied the band edges' small steps from the k-mesh to the true extrema, and the spin–orbit shift"], "caution": "Some of these results are doubtful; see the notes after them.", "electron_barrier_eV": 0.85, "hole_barrier_eV": 1.09, "hse06_band_gap_eV": 1.95, "interface_energy_J_per_m2": 0.08, "interface_energy_with_no_reservoir_J_per_m2": 0.57, "values_are": "means over the cells", "cells_without_a_result": 0, "barrier_standard_error_eV": 0.14, "barrier_standard_error_is": "from the difference between a cell's two interfaces", "chemical_potentials_against_the_elements_eV": {"B": -0.48, "P": -0.48, "Zr": -0.08, "Ag": -0.16}, "cells": [{"contact_face": "(001)", "contact_strains_percent": [-1.7, -1.7], "area_angstrom2": 41.1, "formula": "Ag12B36P40Zr24", "electron_barrier_eV": 0.72, "hole_barrier_eV": 1.22, "interface_energy_J_per_m2": 0.15, "k_mesh": [4, 4, 1], "largest_force_eV_per_angstrom": 0.041, "relaxation_settled": true, "thickest_mixed_layer_angstrom": 0.0, "contact_atoms": 36, "contact_atoms_over_3.6_angstrom_from_the_semiconductors": 20, "structure_from_the_learned_potential": {"lattice_angstrom": [[6.409, 0.0, 0.0], [0.0, 6.409, 0.0], [1.595, -1.621, 39.534]], "species": ["Ag", "Ag", "Ag", "Ag", "Zr", "Zr", "Zr", "Zr", "P", "P", "P", "P", "B", "B", "B", "B", "P", "P", "P", "P", "B", "B", "B", "B", "P", "P", "P", "P", "B", "B", "B", "B", "P", "P", "P", "P", "B", "B", "B", "B", "P", "P", "P", "P", "B", "B", "B", "B", "P", "P", "P", "P", "B", "B", "B", "B", "P", "P", "P", "P", "B", "B", "B", "B", "P", "P", "P", "P", "B", "B", "B", "B", "P", "P", "P", "P", "B", "B", "B", "B", "P", "P", "P", "P", "Zr", "Zr", "Zr", "Zr", "Ag", "Ag", "Ag", "Ag", "Zr", "Zr", "Zr", "Zr", "Zr", "Zr", "Zr", "Zr", "Ag", "Ag", "Ag", "Ag", "Zr", "Zr", "Zr", "Zr", "Zr", "Zr", "Zr", "Zr"], "cartesian_positions_angstrom": [[1.603, 6.41, -13.703], [4.806, 3.206, -13.703], [1.603, 3.206, -13.703], [4.806, 6.41, -13.703], [6.409, 1.604, -11.642], [6.409, 4.809, -11.642], [3.204, 1.604, -11.64], [3.204, 4.809, -11.639], [4.808, 6.409, -10.248], [4.808, 3.204, -10.248], [1.602, 6.409, -10.249], [1.602, 3.204, -10.249], [3.208, 3.205, -9.078], [3.208, 6.41, -9.078], [0.004, 3.205, -9.076], [0.004, 6.409, -9.076], [3.207, 4.807, -7.934], [3.207, 1.602, -7.933], [6.41, 1.602, -7.932], [6.41, 4.807, -7.932], [1.604, 1.603, -6.805], [4.808, 1.603, -6.804], [1.604, 4.808, -6.806], [4.808, 4.808, -6.804], [1.604, 0.0, -5.668], [1.604, 3.205, -5.668], [4.808, 0.001, -5.667], [4.808, 3.205, -5.667], [3.205, 3.205, -4.533], [3.205, 0.0, -4.533], [6.411, 3.205, -4.533], [6.411, 0.0, -4.533], [3.205, 4.807, -3.399], [3.205, 1.602, -3.399], [6.409, 4.807, -3.399], [6.409, 1.602, -3.399], [4.807, 1.602, -2.266], [4.807, 4.807, -2.266], [1.602, 1.602, -2.266], [1.602, 4.807, -2.266], [4.807, 3.205, -1.133], [4.807, 0.0, -1.133], [1.602, 3.205, -1.133], [1.602, 0.0, -1.133], [0.0, 0.0, 0.0], [0.0, 3.205, 0.0], [3.205, 0.0, 0.0], [3.205, 3.205, 0.0], [0.0, 1.602, 1.133], [0.0, 4.807, 1.133], [3.205, 1.602, 1.133], [3.205, 4.807, 1.133], [1.602, 4.807, 2.266], [1.602, 1.602, 2.266], [4.807, 4.807, 2.266], [4.807, 1.602, 2.266], [1.602, 0.0, 3.399], [1.602, 3.205, 3.399], [4.807, 0.0, 3.399], [4.807, 3.205, 3.399], [3.205, 3.205, 4.535], [3.205, 0.001, 4.534], [-0.0, 3.205, 4.535], [0.0, 0.001, 4.534], [3.203, 4.808, 5.668], [3.204, 1.602, 5.669], [-0.001, 4.808, 5.668], [-0.001, 1.602, 5.669], [4.806, 4.808, 6.805], [4.806, 1.602, 6.807], [1.601, 1.602, 6.806], [1.601, 4.808, 6.806], [4.805, 3.206, 7.931], [1.6, 3.205, 7.932], [4.805, 6.409, 7.935], [1.6, 6.41, 7.935], [6.407, 3.205, 9.076], [3.203, 3.205, 9.076], [6.407, 0.001, 9.082], [3.203, 0.001, 9.083], [3.19, 4.803, 10.25], [3.19, 1.605, 10.25], [6.395, 1.605, 10.25], [6.395, 4.804, 10.25], [4.788, 6.407, 11.643], [1.584, 6.407, 11.643], [4.788, 3.202, 11.652], [1.584, 3.202, 11.652], [3.186, 1.59, 13.71], [3.186, 4.801, 13.71], [6.39, 4.801, 13.71], [6.39, 1.59, 13.71], [1.585, 6.397, 15.655], [1.585, 3.192, 15.652], [4.789, 6.397, 15.655], [4.789, 3.192, 15.652], [6.394, 1.588, 17.776], [6.394, 4.792, 17.776], [3.189, 1.588, 17.776], [3.189, 4.792, 17.776], [4.795, 3.192, 19.77], [4.795, 6.397, 19.768], [1.59, 3.192, 19.769], [1.59, 6.397, 19.768], [6.399, 1.586, 21.778], [6.399, 4.791, 21.778], [3.194, 1.586, 21.778], [3.194, 4.791, 21.778], [4.798, 3.185, 23.899], [4.798, 6.39, 23.9], [1.594, 3.185, 23.9], [1.594, 6.39, 23.9]]}, "structure_relaxed_in_r2scan": {"lattice_angstrom": [[6.409, 0.0, 0.0], [0.0, 6.409, 0.0], [1.592, -1.617, 39.63]], "species": ["Ag", "Ag", "Ag", "Ag", "Zr", "Zr", "Zr", "Zr", "P", "P", "P", "P", "B", "B", "B", "B", "P", "P", "P", "P", "B", "B", "B", "B", "P", "P", "P", "P", "B", "B", "B", "B", "P", "P", "P", "P", "B", "B", "B", "B", "P", "P", "P", "P", "B", "B", "B", "B", "P", "P", "P", "P", "B", "B", "B", "B", "P", "P", "P", "P", "B", "B", "B", "B", "P", "P", "P", "P", "B", "B", "B", "B", "P", "P", "P", "P", "B", "B", "B", "B", "P", "P", "P", "P", "Zr", "Zr", "Zr", "Zr", "Ag", "Ag", "Ag", "Ag", "Zr", "Zr", "Zr", "Zr", "Zr", "Zr", "Zr", "Zr", "Ag", "Ag", "Ag", "Ag", "Zr", "Zr", "Zr", "Zr", "Zr", "Zr", "Zr", "Zr"], "cartesian_positions_angstrom": [[1.6, 6.409, -13.767], [4.807, 3.204, -13.767], [1.6, 3.204, -13.767], [4.807, 6.409, -13.767], [6.409, 1.602, -11.661], [6.409, 4.807, -11.661], [3.204, 1.602, -11.665], [3.204, 4.807, -11.664], [4.806, 6.409, -10.282], [4.806, 3.205, -10.282], [1.604, 6.409, -10.282], [1.604, 3.204, -10.282], [3.206, 3.204, -9.087], [3.206, 6.409, -9.087], [0.001, 3.204, -9.09], [0.001, 6.409, -9.09], [3.205, 4.807, -7.943], [3.205, 1.602, -7.943], [6.41, 1.602, -7.945], [6.41, 4.807, -7.944], [1.603, 1.602, -6.805], [4.808, 1.602, -6.806], [1.603, 4.807, -6.805], [4.808, 4.807, -6.806], [1.602, 0.0, -5.67], [1.602, 3.205, -5.67], [4.807, 0.0, -5.67], [4.807, 3.205, -5.67], [3.205, 3.205, -4.534], [3.205, 0.0, -4.534], [6.409, 3.205, -4.534], [6.409, 0.0, -4.534], [3.205, 4.807, -3.399], [3.205, 1.602, -3.399], [6.409, 4.807, -3.399], [6.409, 1.602, -3.399], [4.807, 1.602, -2.266], [4.807, 4.807, -2.266], [1.602, 1.602, -2.266], [1.602, 4.807, -2.266], [4.807, 3.205, -1.133], [4.807, 0.0, -1.133], [1.602, 3.205, -1.133], [1.602, 0.0, -1.133], [0.0, 0.0, 0.0], [0.0, 3.205, 0.0], [3.205, 0.0, 0.0], [3.205, 3.205, 0.0], [0.0, 1.602, 1.133], [0.0, 4.807, 1.133], [3.205, 1.602, 1.133], [3.205, 4.807, 1.133], [1.602, 4.807, 2.266], [1.602, 1.602, 2.266], [4.807, 4.807, 2.266], [4.807, 1.602, 2.266], [1.602, 0.0, 3.399], [1.602, 3.205, 3.399], [4.807, 0.0, 3.399], [4.807, 3.205, 3.399], [3.204, 3.204, 4.533], [3.204, -0.0, 4.534], [-0.0, 3.204, 4.533], [-0.0, -0.0, 4.534], [3.204, 4.806, 5.668], [3.204, 1.602, 5.669], [-0.001, 4.806, 5.668], [-0.001, 1.602, 5.669], [4.806, 4.806, 6.802], [4.806, 1.602, 6.802], [1.601, 1.602, 6.802], [1.601, 4.806, 6.802], [4.805, 3.204, 7.941], [1.601, 3.204, 7.941], [4.806, 6.408, 7.938], [1.601, 6.409, 7.938], [6.407, 3.204, 9.088], [3.203, 3.204, 9.088], [6.407, -0.001, 9.081], [3.203, -0.0, 9.081], [3.194, 4.809, 10.276], [3.194, 1.599, 10.277], [6.399, 1.599, 10.277], [6.399, 4.809, 10.276], [4.794, 6.406, 11.655], [1.59, 6.406, 11.655], [4.794, 3.202, 11.646], [1.59, 3.202, 11.646], [3.19, 1.596, 13.752], [3.19, 4.797, 13.752], [6.395, 4.797, 13.752], [6.395, 1.596, 13.752], [1.588, 6.399, 15.661], [1.588, 3.194, 15.663], [4.793, 6.399, 15.661], [4.793, 3.194, 15.663], [6.396, 1.59, 17.767], [6.396, 4.796, 17.767], [3.191, 1.59, 17.767], [3.191, 4.796, 17.767], [4.794, 3.192, 19.795], [4.794, 6.397, 19.796], [1.59, 3.192, 19.796], [1.59, 6.397, 19.796], [6.397, 1.589, 21.828], [6.397, 4.793, 21.828], [3.192, 1.589, 21.828], [3.192, 4.793, 21.828], [4.795, 3.19, 23.941], [4.795, 6.394, 23.941], [1.59, 3.19, 23.94], [1.59, 6.394, 23.94]]}}, {"contact_face": "(001)", "contact_strains_percent": [-1.7, -1.7], "area_angstrom2": 51.3, "formula": "Ag15B44P52Zr30", "electron_barrier_eV": 0.98, "hole_barrier_eV": 0.96, "interface_energy_J_per_m2": 0.0, "rough_electron_barriers_at_the_semiconductors_upper_and_lower_faces_from_the_field_in_its_middle_eV": [1.26, 0.71], "k_mesh": [4, 4, 1], "largest_force_eV_per_angstrom": 0.046, "relaxation_settled": true, "thickest_mixed_layer_angstrom": 2.8, "contact_atoms": 45, "contact_atoms_over_3.6_angstrom_from_the_semiconductors": 23, "structure_from_the_learned_potential": {"lattice_angstrom": [[3.205, 6.409, 0.0], [-6.409, 3.205, 0.0], [-3.064, -1.368, 40.588]], "species": ["Ag", "Ag", "Ag", "Ag", "Ag", "P", "P", "Zr", "Zr", "Zr", "Zr", "Zr", "P", "P", "P", "P", "P", "B", "B", "B", "B", "B", "P", "P", "P", "P", "P", "B", "B", "B", "B", "B", "P", "P", "P", "P", "P", "B", "B", "B", "B", "B", "P", "P", "P", "P", "P", "B", "B", "B", "B", "B", "P", "P", "P", "P", "P", "B", "B", "B", "B", "B", "P", "P", "P", "P", "P", "B", "B", "B", "B", "B", "P", "P", "P", "P", "P", "B", "B", "B", "B", "B", "P", "P", "P", "P", "P", "B", "B", "B", "B", "B", "P", "P", "P", "P", "P", "B", "B", "B", "B", "P", "Zr", "P", "P", "P", "Zr", "Zr", "Zr", "Zr", "P", "Ag", "Ag", "Ag", "Ag", "Ag", "Zr", "Zr", "Zr", "Zr", "Zr", "Zr", "Zr", "Zr", "Zr", "Zr", "Ag", "Ag", "Ag", "Ag", "Ag", "Zr", "Zr", "Zr", "Zr", "Zr", "Zr", "Zr", "Zr", "Zr", "Zr"], "cartesian_positions_angstrom": [[-1.602, 4.813, -14.689], [-3.824, 7.384, -14.269], [0.601, 2.268, -14.278], [1.32, 6.646, -14.061], [-4.57, 2.986, -14.045], [-1.733, 2.76, -13.349], [-1.491, 6.864, -13.345], [-3.197, 4.874, -12.017], [-0.02, 4.746, -12.013], [-0.068, 1.611, -11.517], [-3.135, 8.008, -11.497], [-3.205, 1.605, -11.427], [1.6, 3.205, -10.334], [1.554, 6.349, -10.255], [-4.758, 3.27, -10.254], [-1.604, 6.295, -10.244], [-1.598, 3.317, -10.244], [-3.202, 9.615, -9.104], [-3.208, 6.409, -9.084], [0.008, 3.205, -9.084], [-3.191, 3.204, -9.043], [-0.008, 6.411, -9.042], [-0.009, 1.6, -7.946], [-3.192, 8.015, -7.947], [-3.218, 4.814, -7.929], [0.018, 4.801, -7.93], [0.002, 8.012, -7.914], [-1.6, 4.808, -6.809], [-4.813, 4.805, -6.804], [1.612, 4.81, -6.804], [-1.603, 8.016, -6.802], [-1.598, 1.6, -6.802], [-4.809, 3.206, -5.666], [1.604, 3.205, -5.669], [1.608, 6.409, -5.665], [-1.602, 3.205, -5.669], [-1.601, 6.409, -5.669], [0.002, 6.41, -4.535], [-3.204, 3.205, -4.534], [-3.203, 6.408, -4.535], [0.002, 0.0, -4.531], [0.001, 3.207, -4.535], [-3.205, 1.602, -3.399], [-3.205, 4.807, -3.399], [-3.205, 8.012, -3.399], [0.0, 1.602, -3.399], [0.0, 4.807, -3.399], [1.602, 4.807, -2.266], [-1.602, 1.602, -2.266], [-1.602, 4.807, -2.266], [-1.602, 8.012, -2.266], [-4.807, 4.807, -2.266], [1.602, 6.409, -1.133], [-1.602, 3.205, -1.133], [-1.602, 6.409, -1.133], [-4.807, 3.205, -1.133], [1.602, 3.205, -1.133], [-3.205, 6.409, 0.0], [0.0, 0.0, 0.0], [0.0, 3.205, 0.0], [0.0, 6.409, 0.0], [-3.205, 3.205, 0.0], [-3.205, 8.012, 1.133], [0.0, 1.602, 1.133], [0.0, 4.807, 1.133], [-3.205, 1.602, 1.133], [-3.205, 4.807, 1.133], [-1.602, 4.807, 2.266], [-1.602, 8.012, 2.266], [-4.807, 4.807, 2.266], [1.602, 4.807, 2.266], [-1.602, 1.602, 2.266], [-1.602, 6.409, 3.399], [-4.807, 3.205, 3.399], [1.602, 3.205, 3.399], [1.602, 6.409, 3.399], [-1.602, 3.205, 3.399], [-0.009, 3.202, 4.548], [0.007, 6.411, 4.531], [-3.208, 3.2, 4.536], [-3.207, 6.422, 4.517], [0.007, -0.005, 4.541], [0.016, 4.821, 5.676], [-3.19, 1.589, 5.682], [-3.234, 4.828, 5.63], [-3.176, 8.004, 5.678], [-0.036, 1.585, 5.693], [-1.65, 4.813, 6.735], [-4.832, 4.829, 6.778], [1.663, 4.824, 6.821], [-1.559, 7.984, 6.826], [-1.634, 1.556, 6.883], [-4.796, 3.222, 7.863], [-1.592, 3.247, 7.874], [1.573, 3.236, 7.92], [-1.57, 6.351, 7.979], [1.538, 6.33, 8.113], [-3.181, 3.291, 8.939], [-0.044, 3.709, 8.955], [-3.229, 6.398, 9.025], [-0.068, 5.566, 9.076], [-3.184, 4.821, 10.159], [-5.297, 3.372, 10.364], [-3.219, 2.009, 10.399], [-3.57, 7.69, 10.48], [-0.206, 2.438, 10.545], [1.45, 6.518, 10.926], [-1.442, 6.469, 11.06], [-4.697, 6.111, 12.16], [-2.031, 3.463, 12.158], [0.084, 5.085, 12.796], [-4.593, 3.523, 13.748], [-3.674, 8.294, 13.783], [0.388, 7.457, 13.84], [-2.294, 5.708, 13.968], [-0.276, 2.369, 14.13], [0.158, 4.993, 15.722], [-1.801, 7.712, 16.037], [-0.509, 0.514, 16.111], [-2.499, 3.132, 15.951], [-4.339, 5.7, 15.968], [2.319, 4.7, 18.129], [0.441, 7.256, 18.093], [-4.653, 3.475, 18.171], [-0.218, 2.845, 18.062], [-2.062, 5.376, 18.039], [-1.796, 7.623, 20.047], [-0.508, 0.571, 20.064], [-2.423, 3.146, 20.105], [-4.346, 5.684, 20.069], [0.11, 5.05, 20.138], [2.402, 4.729, 22.075], [0.425, 7.312, 22.056], [-4.681, 3.446, 22.172], [-0.15, 2.787, 22.058], [-2.144, 5.392, 22.068], [-1.777, 7.536, 24.32], [-0.589, 0.54, 24.171], [-2.348, 3.154, 24.152], [-4.367, 5.771, 24.32], [0.129, 5.053, 24.156]]}, "structure_relaxed_in_r2scan": {"lattice_angstrom": [[3.205, 6.409, 0.0], [-6.409, 3.205, 0.0], [-3.103, -1.329, 40.69]], "species": ["Ag", "Ag", "Ag", "Ag", "Ag", "P", "P", "Zr", "Zr", "Zr", "Zr", "Zr", "P", "P", "P", "P", "P", "B", "B", "B", "B", "B", "P", "P", "P", "P", "P", "B", "B", "B", "B", "B", "P", "P", "P", "P", "P", "B", "B", "B", "B", "B", "P", "P", "P", "P", "P", "B", "B", "B", "B", "B", "P", "P", "P", "P", "P", "B", "B", "B", "B", "B", "P", "P", "P", "P", "P", "B", "B", "B", "B", "B", "P", "P", "P", "P", "P", "B", "B", "B", "B", "B", "P", "P", "P", "P", "P", "B", "B", "B", "B", "B", "P", "P", "P", "P", "P", "B", "B", "B", "B", "P", "Zr", "P", "P", "P", "Zr", "Zr", "Zr", "Zr", "P", "Ag", "Ag", "Ag", "Ag", "Ag", "Zr", "Zr", "Zr", "Zr", "Zr", "Zr", "Zr", "Zr", "Zr", "Zr", "Ag", "Ag", "Ag", "Ag", "Ag", "Zr", "Zr", "Zr", "Zr", "Zr", "Zr", "Zr", "Zr", "Zr", "Zr"], "cartesian_positions_angstrom": [[-1.603, 4.815, -14.78], [-3.773, 7.358, -14.387], [0.561, 2.28, -14.38], [1.409, 6.624, -14.042], [-4.642, 3.003, -14.037], [-1.757, 2.781, -13.389], [-1.463, 6.845, -13.386], [-3.131, 4.846, -12.059], [-0.105, 4.777, -12.054], [-0.022, 1.567, -11.611], [-3.192, 8.057, -11.613], [-3.208, 1.606, -11.453], [1.603, 3.208, -10.326], [1.565, 6.357, -10.274], [-4.774, 3.262, -10.274], [-1.627, 6.334, -10.245], [-1.579, 3.285, -10.244], [-3.206, 9.615, -9.087], [-3.224, 6.401, -9.082], [0.019, 3.212, -9.083], [-3.19, 3.204, -9.062], [-0.018, 6.411, -9.062], [0.0, 1.605, -7.942], [-3.205, 8.009, -7.942], [-3.217, 4.807, -7.939], [0.012, 4.807, -7.94], [-0.0, 8.012, -7.921], [-1.602, 4.807, -6.813], [-4.811, 4.802, -6.8], [1.606, 4.812, -6.801], [-1.606, 8.012, -6.799], [-1.599, 1.603, -6.798], [-4.809, 3.203, -5.664], [1.602, 3.205, -5.668], [1.604, 6.411, -5.664], [-1.601, 3.206, -5.67], [-1.604, 6.408, -5.67], [-0.0, 6.409, -4.534], [-3.204, 3.204, -4.534], [-3.205, 6.408, -4.534], [-0.0, -0.0, -4.531], [0.0, 3.206, -4.534], [-3.205, 1.602, -3.399], [-3.205, 4.807, -3.399], [-3.205, 8.012, -3.399], [0.0, 1.602, -3.399], [0.0, 4.807, -3.399], [1.602, 4.807, -2.266], [-1.602, 1.602, -2.266], [-1.602, 4.807, -2.266], [-1.602, 8.012, -2.266], [-4.807, 4.807, -2.266], [1.602, 6.409, -1.133], [-1.602, 3.205, -1.133], [-1.602, 6.409, -1.133], [-4.807, 3.205, -1.133], [1.602, 3.205, -1.133], [-3.205, 6.409, 0.0], [0.0, 0.0, 0.0], [0.0, 3.205, 0.0], [0.0, 6.409, 0.0], [-3.205, 3.205, 0.0], [-3.205, 8.012, 1.133], [0.0, 1.602, 1.133], [0.0, 4.807, 1.133], [-3.205, 1.602, 1.133], [-3.205, 4.807, 1.133], [-1.602, 4.807, 2.266], [-1.602, 8.012, 2.266], [-4.807, 4.807, 2.266], [1.602, 4.807, 2.266], [-1.602, 1.602, 2.266], [-1.602, 6.409, 3.399], [-4.807, 3.205, 3.399], [1.602, 3.205, 3.399], [1.602, 6.409, 3.399], [-1.602, 3.205, 3.399], [-0.008, 3.205, 4.552], [0.012, 6.398, 4.525], [-3.204, 3.195, 4.531], [-3.205, 6.419, 4.503], [0.007, -0.007, 4.542], [0.016, 4.823, 5.689], [-3.17, 1.57, 5.666], [-3.214, 4.833, 5.614], [-3.184, 7.988, 5.67], [-0.027, 1.589, 5.691], [-1.651, 4.817, 6.753], [-4.806, 4.857, 6.746], [1.661, 4.827, 6.834], [-1.554, 7.927, 6.776], [-1.619, 1.552, 6.889], [-4.721, 3.194, 7.707], [-1.595, 3.239, 7.886], [1.57, 3.238, 7.938], [-1.567, 6.342, 7.998], [1.588, 6.342, 8.137], [-3.221, 3.254, 8.92], [-0.056, 3.702, 8.976], [-3.242, 6.43, 9.061], [-0.043, 5.57, 9.125], [-3.267, 4.794, 10.158], [-5.507, 3.437, 10.028], [-3.364, 2.061, 10.458], [-3.601, 7.69, 10.588], [-0.309, 2.476, 10.606], [1.382, 6.558, 11.003], [-1.479, 6.418, 11.09], [-4.784, 6.13, 12.189], [-2.184, 3.484, 12.229], [0.016, 5.066, 12.866], [-4.691, 3.549, 13.884], [-3.805, 8.261, 13.908], [0.316, 7.502, 13.882], [-2.348, 5.734, 14.005], [-0.326, 2.478, 14.181], [0.108, 5.047, 15.775], [-1.856, 7.75, 16.019], [-0.562, 0.585, 16.102], [-2.55, 3.171, 15.981], [-4.385, 5.739, 15.995], [2.29, 4.745, 18.157], [0.381, 7.316, 18.117], [-4.704, 3.524, 18.183], [-0.262, 2.884, 18.119], [-2.116, 5.428, 18.086], [-1.843, 7.67, 20.139], [-0.557, 0.614, 20.117], [-2.466, 3.176, 20.153], [-4.38, 5.715, 20.154], [0.074, 5.092, 20.171], [2.364, 4.772, 22.13], [0.383, 7.361, 22.119], [-4.718, 3.483, 22.226], [-0.186, 2.814, 22.124], [-2.177, 5.416, 22.134], [-1.82, 7.559, 24.386], [-0.615, 0.574, 24.249], [-2.399, 3.194, 24.242], [-4.393, 5.824, 24.386], [0.094, 5.088, 24.209]]}}], "notes_on_the_results": {"notes": ["in cells 1 and 2 the two interfaces together are rich in the semiconductor's anions, as the search could choose among a face's endings and add atoms; a real contact with fewer to draw on could have another barrier", "in 1 of its 2 cells the two crystals have mixed, so the interface isn't abrupt: the barrier there is that of the mixed layer found, and not of the contact's own crystal and face, and the interface energy includes the heat of that reaction, as far as this thin cell and short search let it go", "the search could add or remove atoms at the chemical potentials given, as if from a reservoir, and the interface energy includes what that gained; had the two crystals been their only source, with pure elements left over, the same cells would give 0.57 J/m², or less if those elements reacted in turn"]}, "run_times": ["structure search with the learned potential PET-MAD, 2 runs (112 to 141 atoms): 340 to 429 s each on 16 vCPUs (Intel Xeon).", "r²SCAN relaxation in our DFT code, 2 runs (112 to 141 atoms): 79 to 151 s each on 16 vCPUs (AMD EPYC).", "r²SCAN single point in our DFT code (112 atoms): 310 s on 16 vCPUs (AMD EPYC).", "r²SCAN single point in our DFT code (141 atoms): 122 s on 16 vCPUs (AMD EPYC)."]}